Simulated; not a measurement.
{"formula": "Rh2PdZn3", "space_group": "Cmmm", "property": "optical response and colour of a metal", "method": {"name": "r²SCAN", "program": "dft", "known_error": "In our tests on 21 metals, its reflectance near 633 nm missed the measured one by 4 percentage points in the median, but by 19 to 28 in copper, TiN and AuAl₂, and in an earlier test by 38 in VN."}, "notes": ["The spectrum is that of independent particles, without local fields or spin–orbit coupling. The free electrons' damping isn't calculated, but taken as 0.1 eV. The transitions between bands are smeared by 0.1 eV, and their lifetimes, which would smooth peaks and dips, are left out.", "A reflectance is a flat surface's at normal incidence, and the colour is that of its mirror reflection in daylight. They and ε are means over polarisations. The film is free-standing and has that mean ε, and the sunlight is AM1.5G. The sphere is far smaller than the wavelength, and a value for a range is a mean over photon energy.", "The lowest plasmon is taken as the first energy at which ε₁ rises through zero with an ε₂ under 2, or under 5 if that zero is sharp. The strongest peak of energy loss can lie far higher. Over 8 eV ε₁ often grazes zero, so the plasmon can be many eV wide, and another zero could have counted. Its energy hasn't been tested against measurement."], "structure": {"cell": {"a": 4.22, "b": 12.66, "c": 3.024}, "sites": [["Rh", "4i", 0, 0.3349, 0], ["Pd", "2a", 0, 0, 0], ["Zn", "2c", 0.5, 0, 0.5], ["Zn", "4j", 0, 0.1694, 0.5]], "relaxed_in": "r²SCAN", "starting_structure": "a calculated one from the Alexandria database"}, "values": {"unscreened_plasma_energy_of_free_electrons_eV": 5.76, "least_unscreened_plasma_energy_over_polarisations_eV": 5.52, "polarisation_of_plasmon_and_onset": "none, as they are those of the mean ε", "lowest_plasmon_eV": 18.59, "interband_onset_eV": null, "reflectance_percent": {"450 nm": 52, "550 nm": 53, "633 nm": 54, "650 nm": 54}, "permittivity_at_633_nm": {"ε1": -2.2, "ε2": 17}, "interband_ε2": {"0.5 eV": 37, "0.75 eV": 19, "1 eV": 17, "1.25 eV": 17, "1.5 eV": 17, "2 eV": 17, "3 eV": 11, "5 eV": 4.8}, "plasmonic_quality_−ε1/ε2_at_633_nm": 0.12, "colour_CIELAB": {"L*": 78, "a*": 0, "b*": 1, "C*": 1}, "sunlight_absorbed_by_an_opaque_piece_percent": 39, "daylight_through_a_10_nm_film_percent": 27, "width_of_hyperbolic_range_eV": 0.0, "absorption_of_a_small_sphere_in_water_um2_per_um3": {"400 to 700 nm": 19, "700 to 1350 nm": 7.0}, "mean_interband_ε2_from_800_to_2500_nm": 20}, "ground_state": {"method": "r²SCAN", "program": "dft", "energy_above_hull_meV_per_atom": 1, "magnetic_order": "none"}, "notes_on_the_results": {"notes": ["The free electrons' plasma energy is 5.76 eV (6.0 along a, 5.5 along b and 5.8 along c). The mean ε₁ first rises through zero at 4.55 eV, but with an ε₂ of 4.8 that is too damped to count as a plasmon. With such a loss a zero counts only if its width is under a fifth of its energy, and this one's width is 2.16 eV. The lowest zero that is sharp, or has little loss, is the plasmon at 18.59 eV.", "Up to 8 eV, the mean ε₂ of the transitions between bands has a local peak of 8.1 at 5.5 eV. It is already over 1 at 0.3 eV, the lowest energy that is looked at, so no onset is given. A clear window, in which it stays under 1 just above the plasmon, is looked for only where the plasmon lies under 5 eV.", "At 633 nm, depending on the polarisation, it reflects 55% along a, 55% along b and 52% along c, a contrast of 3 points.", "Between 0.5 and 5 eV, a small sphere of it in water absorbs with its most prominent peak at 4.35 eV, where its cross-section for each volume is 70 μm² per μm³ and ε is −0.99 + 5.1i for the polarisation that absorbs most. The sphere's plasmon needs ε₁ near −3.5 and a small ε₂.", "From 5.95 eV to 6.09 eV, ε₁ is negative for one polarisation and positive for another, and that is the widest of several such stretches. But to count as hyperbolic it has to be larger in size than ε₂ in both, and no such range is 0.05 eV wide. Within that stretch it comes nearest at 5.98 eV, where ε is 0.06 + 5.6i along a, −0.05 + 5.5i along b and −0.03 + 5.6i along c."]}, "run_times": {"this_property": ["r²SCAN single point with independent-particle optics (6 atoms, 756 k-points, 378-point k-mesh for the optics, 86 bands, k·p interpolation between the k-points): 61 s on 4 vCPUs (AMD EPYC)."]}}